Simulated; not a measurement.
{"formula": "KNd2NbO6", "space_group": "C2/m", "property": "phonon spectrum", "method": {"name": "harmonic phonons by finite displacements in r²SCAN", "program": "Our DFT code for the forces and phonopy 4.13 for the interpolation, with our own scripts for the force constants and sums", "known_error": "In our tests of r²SCAN on insulators without moments, the highest optical frequency at Γ, without any longitudinal shift, was typically 1.3% from the measured one (91 crystals) and the entropy at 298 K 1.2% (62), with nine in ten within about 6 and 4%, but one soft polar mode was 30% too low."}, "notes": ["The force constants are from frozen waves at 6 distinct wavevectors, on a superlattice that is at least 11 Å across.", "The LO–TO splitting is from Born charges and ε∞ found by perturbation theory in our DFT code with r²SCAN.", "The optical frequencies at Γ are without the shift of the longitudinal modes.", "The sums over the modes are given whether or not the crystal survives to each temperature, and leave out anharmonicity and thermal expansion.", "The sums also lack the part of the 4f electrons that are held in the core.", "An instability between the calculated wavevectors could be missed, as could a weak one to a uniform strain.", "The Debye temperature is that of a Debye spectrum with the same mean frequency, and can lie far from the usual one, which rests on the sound waves.", "The dispersion's lines are in the reciprocal axes of the conventional cell, and run from Γ up to the wave that doubles the primitive cell. A point with * is interpolated, which is least sure for the lowest branches, and can make a real mode imaginary. At ζ = 0 the longitudinal modes have their shift for that direction.", "Wavevectors q are in the reciprocal axes of the conventional cell.", "Our tests of these vibrations against measurement had no crystal with a partly filled 4f shell in the core.", "The remaining notes are on the crystal's structure and ground state.", "Nd is calculated as trivalent, with its 4f electrons held in the core, so their moment and levels are left out. Its PAW file is pslibrary's, regenerated with an added f projector that was set by agreement with VASP.", "The gap in r²SCAN is usually too narrow, but the 4f levels that are left out, above all Pr's and Tb's, can really lie inside a wide gap, and make the real one narrower still."], "values": {"has_imaginary_modes": false, "highest_frequency_cm-1": 841, "optical_frequencies_at_gamma_cm-1": [96, 98, 112, 113, 114, 119, 127, 127, 138, 139, 141, 150, 152, 160, 161, 172, 180, 184, 190, 196, 199, 200, 217, 220, 227, 240, 246, 249, 284, 317, 318, 322, 337, 342, 354, 359, 362, 368, 376, 382, 412, 432, 434, 479, 485, 490, 508, 512, 537, 562, 562, 579, 587, 701, 710, 790, 798], "highest_longitudinal_frequency_at_gamma_cm-1": 841, "frequencies_at_zone_boundary_cm-1": {"q = (0, 0, 1/2)": [42, 50, 68, 77, 86, 107, 114, 117, 119, 119, 129, 132, 135, 141, 151, 155, 162, 165, 173, 173, 176, 187, 190, 203, 217, 226, 226, 240, 251, 253, 255, 290, 300, 311, 317, 333, 348, 358, 360, 361, 366, 373, 417, 421, 424, 447, 478, 485, 508, 512, 545, 546, 559, 565, 569, 603, 701, 731, 790, 840], "q = (1, 0, 0)": [63, 68, 79, 84, 108, 108, 114, 115, 115, 124, 130, 134, 141, 142, 145, 155, 169, 172, 174, 178, 186, 187, 189, 192, 201, 202, 205, 236, 252, 261, 271, 285, 287, 323, 323, 329, 339, 354, 359, 366, 366, 376, 415, 424, 441, 461, 482, 488, 499, 500, 520, 548, 557, 560, 617, 665, 682, 731, 795, 796], "q = (1, 0, 1/2)": [77, 79, 81, 83, 94, 105, 112, 118, 118, 129, 129, 130, 134, 139, 143, 157, 165, 174, 175, 177, 182, 194, 195, 198, 200, 216, 222, 227, 236, 258, 265, 272, 306, 314, 335, 342, 344, 347, 360, 365, 370, 376, 416, 421, 432, 458, 482, 493, 499, 500, 510, 553, 555, 563, 608, 636, 690, 738, 801, 802], "q = (1/2, 1/2, 1/2)": [79, 90, 94, 94, 95, 103, 112, 112, 114, 117, 122, 132, 133, 145, 158, 161, 172, 172, 173, 183, 185, 187, 193, 199, 216, 222, 245, 246, 250, 261, 285, 287, 316, 316, 340, 341, 351, 364, 374, 377, 400, 408, 416, 436, 452, 455, 460, 473, 477, 496, 532, 536, 558, 577, 626, 631, 681, 705, 792, 800], "q = (1/2, 1/2, 0)": [85, 87, 90, 94, 101, 105, 110, 112, 116, 120, 125, 125, 137, 149, 152, 155, 162, 163, 180, 183, 187, 189, 201, 202, 220, 221, 235, 242, 257, 267, 275, 287, 289, 327, 340, 343, 360, 367, 380, 392, 398, 399, 414, 430, 443, 458, 464, 469, 485, 489, 531, 537, 564, 578, 622, 643, 683, 705, 790, 794]}, "dispersion_cm-1": {"(ζ, 0, 0)": {"ζ = 0": [0, 0, 0, 96, 98, 112, 113, 113, 119, 127, 129, 138, 139, 141, 150, 152, 160, 161, 172, 180, 184, 190, 199, 200, 217, 220, 222, 227, 240, 246, 252, 284, 317, 322, 331, 342, 354, 359, 362, 362, 368, 382, 412, 431, 432, 448, 479, 485, 491, 508, 537, 543, 562, 562, 579, 669, 701, 722, 790, 798], "ζ = 1/2*": [36, 37, 75, 94, 106, 107, 108, 116, 117, 129, 129, 131, 137, 143, 146, 148, 154, 170, 172, 182, 188, 193, 197, 198, 204, 213, 215, 232, 248, 252, 256, 281, 301, 320, 332, 340, 349, 352, 363, 367, 370, 373, 413, 427, 435, 456, 482, 490, 492, 505, 527, 544, 559, 561, 600, 668, 690, 728, 792, 797], "ζ = 1": [63, 68, 79, 84, 108, 108, 114, 115, 115, 124, 130, 134, 141, 142, 145, 155, 169, 172, 174, 178, 186, 187, 189, 192, 201, 202, 205, 236, 252, 261, 271, 285, 287, 323, 323, 329, 339, 354, 359, 366, 366, 376, 415, 424, 441, 461, 482, 488, 499, 500, 520, 548, 557, 560, 617, 665, 682, 731, 795, 796]}, "(0, ζ, 0)": {"ζ = 0": [0, 0, 0, 96, 98, 112, 113, 113, 119, 127, 129, 138, 139, 141, 150, 157, 160, 166, 172, 180, 184, 190, 196, 200, 213, 219, 220, 227, 240, 247, 249, 284, 317, 318, 337, 337, 346, 359, 362, 368, 376, 382, 412, 432, 434, 450, 479, 489, 490, 508, 512, 537, 562, 579, 587, 680, 701, 710, 790, 798], "ζ = 1/2*": [73, 81, 97, 97, 105, 108, 109, 116, 117, 118, 124, 125, 138, 147, 154, 157, 158, 167, 173, 183, 186, 190, 198, 208, 217, 223, 235, 244, 251, 271, 277, 285, 300, 324, 324, 351, 362, 370, 380, 391, 396, 398, 412, 429, 444, 457, 468, 468, 483, 490, 533, 534, 562, 577, 620, 647, 688, 701, 790, 793], "ζ = 1": [63, 68, 79, 84, 108, 108, 114, 115, 115, 124, 130, 134, 141, 142, 145, 155, 169, 172, 174, 178, 186, 187, 189, 192, 201, 202, 205, 236, 252, 261, 271, 285, 287, 323, 323, 329, 339, 354, 359, 366, 366, 376, 415, 424, 441, 461, 482, 488, 499, 500, 520, 548, 557, 560, 617, 665, 682, 731, 795, 796]}, "(0, 0, ζ)": {"ζ = 0": [0, 0, 0, 96, 98, 112, 113, 113, 119, 127, 133, 138, 139, 141, 152, 159, 160, 161, 172, 180, 190, 195, 199, 200, 207, 217, 220, 227, 240, 246, 255, 284, 317, 319, 322, 340, 342, 354, 359, 362, 368, 382, 403, 412, 432, 445, 479, 485, 508, 510, 537, 551, 562, 562, 579, 596, 701, 733, 790, 840], "ζ = 1/4*": [27, 29, 53, 86, 88, 110, 110, 116, 121, 127, 132, 135, 142, 143, 147, 155, 159, 165, 173, 175, 184, 191, 193, 198, 216, 222, 223, 237, 245, 246, 254, 286, 310, 318, 320, 337, 342, 356, 359, 362, 368, 378, 411, 415, 430, 446, 479, 485, 508, 511, 540, 550, 560, 564, 574, 600, 701, 732, 790, 840], "ζ = 1/2": [42, 50, 68, 77, 86, 107, 114, 117, 119, 119, 129, 132, 135, 141, 151, 155, 162, 165, 173, 173, 176, 187, 190, 203, 217, 226, 226, 240, 251, 253, 255, 290, 300, 311, 317, 333, 348, 358, 360, 361, 366, 373, 417, 421, 424, 447, 478, 485, 508, 512, 545, 546, 559, 565, 569, 603, 701, 731, 790, 840]}}, "density_of_states": {"bin_width_cm-1": 50, "percent_of_modes": [1, 7, 17, 14, 9, 6, 7, 9, 6, 7, 5, 4, 2, 2, 2, 2, 1]}, "mean_frequency_cm-1": 315, "mean_frequency_by_element_cm-1": {"K": 151, "Nd": 141, "Nb": 274, "O": 407}, "debye_temperature_of_the_mean_frequency_K": 604, "widest_gap_cm-1": 47, "branch_groups": [{"branches": 58, "range_cm-1": [0, 742], "kinetic_energy_percent": {"O": 59, "Nd": 21, "K": 10, "Nb": 10}}, {"branches": 2, "range_cm-1": [789, 841], "kinetic_energy_percent": {"O": 92}}], "zero_point_energy_meV_per_atom": 58.6, "vibrational_free_energy_meV_per_atom": {"50 K": 58, "100 K": 56, "200 K": 45, "298 K": 26, "600 K": -70, "1000 K": -254}, "vibrational_entropy_J_per_K_mol_atoms": {"50 K": 1.5, "100 K": 6.0, "200 K": 15.0, "298 K": 22.4, "600 K": 37.8, "1000 K": 50.0}, "isochoric_heat_capacity_J_per_K_mol_atoms": {"50 K": 3.7, "100 K": 9.5, "200 K": 16.6, "298 K": 20.1, "600 K": 23.4, "1000 K": 24.4}, "isochoric_specific_heat_at_298_K_J_per_g_K": 0.388, "mean_on_site_force_constant_N_per_m": {"K": 58, "Nd": 210, "Nb": 615, "O": 185}, "rms_displacement_along_one_axis_at_298_K_Å": {"K": 0.105, "Nd": 0.068, "Nb": 0.063, "O": 0.086}, "rms_displacement_along_one_axis_at_0_K_Å": {"K": 0.056, "Nd": 0.032, "Nb": 0.032, "O": 0.057}, "rms_displacement_by_axis_at_298_K_Å": {"K": {"a": 0.094, "b": 0.104, "c": 0.115}, "Nd": {"a": 0.068, "b": 0.066, "c": 0.07}, "Nb": {"a": 0.064, "b": 0.064, "c": 0.061}, "O": {"a": 0.084, "b": 0.085, "c": 0.09}}}, "structure": {"cell": {"a": 12.594, "b": 5.717, "c": 8.751, "beta": 105.9}, "sites": [["K", "4i", 0.1151, 0, 0.4794], ["Nd", "4i", 0.1296, 0, 0.9293], ["Nd", "4i", 0.4111, 0, 0.7958], ["Nb", "4i", 0.3415, 0, 0.298], ["O", "4g", 0, 0.2507, 0], ["O", "4i", 0.325, 0, 0.5], ["O", "8j", 0.0483, 0.2676, 0.7071], ["O", "8j", 0.2359, 0.2331, 0.168]], "relaxed_in": "r²SCAN", "starting_structure": "a calculated one from the Materials Project"}, "ground_state": {"method": "r²SCAN", "program": "our DFT code", "energy_above_hull_meV_per_atom": 0, "magnetic_order_without_4f_moments": "none"}, "notes_on_the_results": {"notes": ["The zone's boundary is listed only where a wave doubles the cell. The softest mode there has 69% of its kinetic energy on Nd, 16% on O and 14% on Nb, and moves the atoms mostly along a."]}, "run_times": {"this_property": ["Our DFT code, r²SCAN single point, 37 runs (20 atoms, 48 k-points): 27 to 48 s each on 4 vCPUs (AMD EPYC), summing to 27 min.", "Our DFT code, r²SCAN single point, 114 runs (40 atoms, 24 k-points): 20 to 42 s each on 16 vCPUs (AMD EPYC), summing to 61 min.", "Our DFT code, r²SCAN DFPT permittivity and Born charges with their ground state (20 atoms, 30 k-points): 2.1 min on 16 vCPUs (AMD EPYC).", "phonopy, phonon spectrum and thermal properties from given force constants (20 atoms): 7 s on 4 vCPUs (AMD EPYC).", "phonopy, phonon density of states from given force constants (20 atoms): 4 s on 4 vCPUs (AMD EPYC).", "phonopy, phonon dispersion from given force constants (20 atoms): 2 s on 4 vCPUs (AMD EPYC).", "Together these used 19 vCPU-hours."]}}